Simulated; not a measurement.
{"formula": "ZrTiIn2", "space_group": "P4/mmm", "property": "orbital make-up of the electronic states", "method": {"name": "r²SCAN, with Löwdin's projections of the states", "program": "our DFT code", "known_error": "In our tests on 61 crystals, our DFT code and VASP agreed within 0.05 eV on a centre and 1 point on a share nine times in ten, but another choice of orbitals often changes a share by 10 to 60% of itself, and typically moves a centre by 0.1 eV, or by 0.3 for an early metal's d and 0.7 for a metal's p."}, "notes": ["Our DFT code projects the states on free atoms' orbitals, made orthogonal by Löwdin's method, and our own script averages over energy, so counts and shares are approximate.", "A shell's centre is the mean energy of the middle 80% of its filled states, over all its element's atoms, and its marks are the means around their 10% and 90% points. Its count includes its share of the bonds, so a formally empty shell has one too.", "Energies are from the Fermi level, and states are counted down to −17 eV. A shell may have gaps between its marks, so its centre is a mean and needn't be a level. Weight in a distant band can pull a mark far out, and the centre too.", "Densities of states are of both spins, and are converged to about 5%, except beside narrow peaks and in dips. Those at the Fermi level are averaged over about 0.1 eV, so beside a steep edge they take in its tail.", "The rest of the states lies in shells that aren't named, such as most elements' outer s, or in no orbital, as between the atoms. Most metals' empty p shells aren't projected on, so their neighbours' counts and shares take in part of that weight.", "These states are calculated without spin–orbit coupling, which would split In 5p.", "The remaining notes are on the crystal's structure and ground state.", "r²SCAN can give a metal moments that are too large, or that the real one lacks, and can choose the wrong order."], "caution": "The crystal's structure or ground state is in some doubt; see the notes after the results.", "structure": {"cell": {"a": 4.329, "c": 4.41}, "sites": [["Zr", "1a", 0, 0, 0], ["Ti", "1c", 0.5, 0.5, 0], ["In", "2e", 0, 0.5, 0.5]], "relaxed_in": "r²SCAN", "starting_structure": "a calculated one from the Alexandria database"}, "values": {"filled_shells": {"Zr 4d": {"electrons_per_atom": 3.3, "centre_eV": -1.84, "lower_mark_eV": -4.9, "upper_mark_eV": -0.4}, "Ti 3d": {"electrons_per_atom": 2.8, "centre_eV": -1.46, "lower_mark_eV": -3.7, "upper_mark_eV": -0.4}, "In 5s": {"electrons_per_atom": 1.1, "centre_eV": -6.35, "lower_mark_eV": -8.7, "upper_mark_eV": -3.1}, "In 5p": {"electrons_per_atom": 2.3, "centre_eV": -3.08, "lower_mark_eV": -7.0, "upper_mark_eV": -1.1}}, "states_at_the_fermi_level_per_eV_per_atom": 0.62, "mean_states_per_eV_per_atom_in_ranges_from_the_fermi_level": {"−1.5 to 0 eV": 0.66, "−0.3 to 0 eV": 0.43, "0 to 0.3 eV": 0.61, "0 to 1.5 eV": 0.8}, "shares_at_the_fermi_level_percent": {"Zr 4d": 41, "Ti 3d": 40, "In 5p": 12, "In 5s": 1, "the rest": 6}, "states_at_the_fermi_level_per_eV_per_atom_of_its_element": {"Zr 4d": 1.01, "Ti 3d": 0.99, "In 5s": 0.016, "In 5p": 0.15}}, "ground_state": {"method": "r²SCAN", "program": "our DFT code", "energy_above_hull_meV_per_atom": 0, "magnetic_order": "antiferromagnetic"}, "notes_on_the_results": {"notes": ["Within 1.5 eV of the Fermi level the density of states, per eV and atom and averaged over about 0.1 eV, is highest (1.05) at the upper end of that range. Within 1.5 eV of the Fermi level it is lowest (0.35) at −0.25 eV.", "The remaining notes are on the crystal's structure and ground state.", "In its magnetic order, a distortion strains the crystal by up to 0.2%, which is averaged out in the structure that is given."]}, "run_times": {"this_property": ["Our DFT code, r²SCAN single point with density of states (8 atoms, 288 k-points, 1,815-point k-mesh for the density of states, spin-polarised): 30 s on 16 vCPUs (AMD EPYC)."]}}